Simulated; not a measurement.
{"formula": "Pr2Ni2I", "space_group": "Cmcm", "property": "relaxed structure and formation energy", "method": {"name": "r²SCAN+rVV10", "program": "our DFT code", "known_error": "On compounds with a large volume per atom in our tests, it missed measured formation enthalpies by 0.06 eV per atom and volumes by 1.7% on average. Its competing phases and elements may have used one too. Put on one zero, their energies agreed within 0.13 meV per atom in nine of ten, but about one magnetic run in fifty ended in another state."}, "notes": ["A learned potential took the relaxation's first steps, and DFT finished it. No distortion of lower symmetry was looked for, except any that an order of spins or orbitals brings, so the crystal may be unstable against one.", "The hull is built from a list of measured and predicted phases of these elements, in the same method. Most of those were relaxed by a learned potential and then loosely by DFT, which in a few left the potential's cell as it was.", "The states at the Fermi level are averaged over about 0.1 eV.", "Pr is calculated as trivalent, with its 4f electrons held in the core, so their moment and levels are left out. Its PAW file is pslibrary's, regenerated with an added f projector that was set by agreement with VASP.", "Holding 4f in the core leaves false steps in formation energy from one lanthanide to the next. The energy above the hull mostly cancels these steps. A frozen 4f shell overstates the lanthanides' contraction. In our r²SCAN tests against measured cells, insulators' volumes were typically 2% too large with Pr or Nd and 1 to 2% too small with Dy to Tm, against 0.5% too large with Y, La or Lu."], "caution": "Some of these results are doubtful; see the notes after them.", "values": {"formation_energy_eV_per_atom": -0.735, "energy_above_hull_meV_per_atom": 0, "band_gap_eV": 0.0, "states_at_fermi_level_per_eV_per_atom": 0.63, "unenhanced_sommerfeld_coefficient_mJ_per_K2_per_mol_of_atoms": 1.5, "density_g_per_cm3": 7.02, "volume_Å3_per_atom": 24.88, "magnetic_order_without_4f_moments": "ferromagnetic", "kind_of_order_is_decided_in_this_method": false, "net_moment_without_4f_moments_μB_per_formula_unit": 0.46, "dimensions_of_bonding": 3, "is_polar": false, "nearest_neighbours_Å": {"Ni–Ni": 2.34, "Pr–Ni": 2.87, "Pr–I": 3.43}, "neighbours": {"Pr": "6 Ni at 2.87 to 3.10 Å, 3 I (1 at 3.43 and 2 at 3.45 Å) and 1 Pr at 3.69 Å", "Ni": "3 Ni at 2.34 Å and 6 Pr at 2.87 to 3.10 Å", "I": "6 Pr (2 at 3.43 and 4 at 3.45 Å) [distorted IPr₆ trigonal prism]"}, "lowest_mixture_of_other_formulas": [{"formula": "Pr3NiI3", "space_group": "I4_122", "share_of_atoms": 0.467, "formation_energy_eV_per_atom": -1.134, "structure_is_by_analogy": true}, {"formula": "Pr2Ni3", "space_group": "Cmce", "share_of_atoms": 0.458, "formation_energy_eV_per_atom": -0.232, "structure_is_by_analogy": true}, {"formula": "Pr2Ni7", "space_group": "P6_3/mmc", "share_of_atoms": 0.075, "formation_energy_eV_per_atom": -0.231, "structure_is_from": "the Materials Project"}], "energy_above_that_mixture_meV_per_atom": -82}, "structure": {"cell": {"a": 4.058, "b": 7.037, "c": 17.431}, "sites": [["Pr", "8f", 0, 0.0212, 0.1054], ["Ni", "8f", 0, 0.3335, 0.5004], ["I", "4c", 0, 0.3509, 0.25]], "relaxed_in": "r²SCAN+rVV10", "before_relaxation": {"source": "a calculated one from the Materials Project", "space_group": "P6_3/mmc", "cell": {"a": 4.081, "c": 17.513}, "sites": [["Pr", "4e", 0, 0, 0.1044], ["Ni", "4f", "1/3", "2/3", 0.5006], ["I", "2c", "1/3", "2/3", 0.25]]}}, "notes_on_the_results": {"notes": ["The crystal's relaxation began in space group P6_3/mmc with 10 atoms in the primitive cell, and didn't keep that symmetry.", "The formation energy is relative to double hcp Pr, ferromagnetic fcc Ni and solid I₂.", "Another structure of this formula, one from the Materials Project in space group P6_3/mmc, lies 1 meV per atom above the crystal, which counts as a tie, and has nearly the same volume.", "The magnetic order is undecided, since the lowest states are too close to rank with confidence. DFT often gives a metal weak moments, outside its 4f shells, that the real one lacks, so this one's may not be real.", "Its bands and formation energy have no values with spin–orbit coupling, since VASP, which has to add it for this crystal, doesn't find our DFT code's moments in r²SCAN."]}, "run_times": {"relaxation_and_ground_state": ["Our DFT code, r²SCAN+rVV10 single point, 9 runs (10 atoms): from 13 s (162 k-points, light settings) to 2.0 min (162 k-points, spin-polarised, light settings) on 4 vCPUs, summing to 6.4 min.", "Our DFT code, r²SCAN+rVV10 single point, 6 runs (spin-polarised): from 16 s (10 atoms, 432 k-points) to 70 s (20 atoms, 100 k-points, light settings) on 16 vCPUs (AMD EPYC), summing to 4.3 min.", "Our DFT code, r²SCAN+rVV10 relaxation, 5 runs: from 13 s (10 atoms, 432 k-points, 4 steps) to 91 s (20 atoms, 100 k-points, spin-polarised, 9 steps) on 16 vCPUs (AMD EPYC), summing to 2.7 min.", "Our DFT code, r²SCAN+rVV10 single point (20 atoms, 100 k-points, spin-polarised, light settings): 93 s on 16 vCPUs (AMD EPYC).", "Our DFT code, r²SCAN+rVV10 single point with band energies (20 atoms, 216 k-points, bands at 112 k-points, spin-polarised): 1.7 min on 16 vCPUs (AMD EPYC)."]}}